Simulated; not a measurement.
{"formula": "YCo6Sn6", "space_group": "Immm", "property": "Mössbauer parameters", "of": {"nucleus": "119Sn"}, "method": {"name": "r²SCAN", "program": "dft", "known_error": "In our tests its isomer shifts missed 27 measured ones by 0.12 mm/s on average, and its splittings were typically a quarter off, and too large for tin(II)."}, "notes": ["The parameters are for atoms at rest. Velocities are for the γ ray of 23.87 keV. The splitting has the sign of eQVzz, for the excited level's tabulated quadrupole moment Q of −132 mb (Stone, IAEA, INDC(NDS)-0833, 2021). A site's number counts its element's sites in the structure's order.", "The hyperfine field rests on the calculated magnetic order, leaves out its orbital and dipolar parts, and isn't given as a value. At Sb in Pd₂MnSb it was 15% too large (Phys. Rev. C 13, OSTI 7362589).", "The isomer shift is against CaSnO₃ or SnO₂, from the density at the nucleus by a straight line that is fitted to the measured shifts of 27 sites. How well it ranks similar crystals hasn't been tested.", "Spin–orbit coupling is left out, which can move the gradients at and beside Sn. In our tests it moved some heavy elements' by next to nothing, and Bi's in Bi₂Se₃ by over half.", "The gradients are those of the magnetic state, whose order, uneven filling of the orbitals or slight distortion can give a site a gradient or an asymmetry that the structure's symmetry forbids.", "Where the asymmetry is near 1, the signs and Vzz's axis say little.", "The remaining notes are on the crystal's structure and ground state.", "r²SCAN puts the magnetic metals Cr, Fe and Co too low in energy beside many of their compounds, so one that has been made can seem unstable, most of all where that element is among its competing phases. r²SCAN puts grey tin, the reference for Sn, about 0.1 eV per atom too far below white tin, the metal (against the real difference in Mehl et al., arXiv:2010.07168). So a metal's formation energy can be about 0.1 eV too high for each Sn atom, as our fit to measured intermetallics also finds, with a wide scatter. That changes its energy above the hull only where elemental Sn is a competing phase.", "r²SCAN can give a metal moments that are too large, or that the real one lacks, and can choose the wrong order."], "values": {"sites": {"Sn1": {"isomer_shift_mm_per_s": 1.8, "quadrupole_splitting_mm_per_s": 0.6, "Vzz_1e21_V_per_m2": -7.27, "asymmetry": 0.14, "Vzz_axis": "along b (along its bonds to Sn and Y)", "contact_hyperfine_field_T": null}, "Sn2": {"isomer_shift_mm_per_s": 1.7, "quadrupole_splitting_mm_per_s": 1.73, "Vzz_1e21_V_per_m2": -18.9, "asymmetry": 0.83, "Vzz_axis": "along b", "contact_hyperfine_field_T": null}, "Sn3": {"isomer_shift_mm_per_s": 1.6, "quadrupole_splitting_mm_per_s": -1.35, "Vzz_1e21_V_per_m2": 14.6, "asymmetry": 0.86, "Vzz_axis": "along c", "contact_hyperfine_field_T": null}}, "mean_isomer_shift_mm_per_s": 1.7}, "structure": {"cell": {"a": 5.405, "b": 8.668, "c": 9.308}, "sites": [["Y", "2a", 0, 0, 0], ["Co", "4h", 0, 0.2489, 0.5], ["Co", "8k", 0.25, 0.25, 0.25], ["Sn", "4g", 0, 0.3371, 0], ["Sn", "4i", 0, 0, 0.3364], ["Sn", "4j", 0.5, 0, 0.1678]], "relaxed_in": "r²SCAN", "starting_structure": "a calculated one from the Alexandria database"}, "ground_state": {"method": "r²SCAN", "program": "dft", "energy_above_hull_meV_per_atom": 105, "magnetic_order": "antiferromagnetic"}, "notes_on_the_results": {"notes": ["At Sn1 the calculation gives a contact hyperfine field of size 37.1 T.", "At Sn2 the calculation gives a contact hyperfine field of zero.", "At Sn3 the calculation gives a contact hyperfine field of zero.", "By Löwdin's projections, Sn1's valence shell holds 1.43 s and 3.01 p electrons, of which the p orbital along the axis of Vzz holds 0.99 electrons, and the two across it 1.01 each on average; Sn2's valence shell holds 1.42 s and 2.88 p electrons, of which the p orbital along the axis of Vzz holds 1.15 electrons, and the two across it 0.87 each on average; Sn3's valence shell holds 1.37 s and 3.01 p electrons, of which the p orbital along the axis of Vzz holds 0.87 electrons, and the two across it 1.07 each on average. These counts move charge from anions to cations, so they compare only between sites with like neighbours, and to about 0.03 electron. In our tests such counts followed large changes of a gradient, but not always those of about 10%. In a few test crystals an s electron was worth about +3.6 mm/s of shift, and a p electron −0.4."]}, "run_times": {"this_property": ["r²SCAN single point with electric field gradients, 2 runs (26 atoms, spin-polarised): 1.8 min (128 k-points) and 2.8 min (224 k-points) on 16 vCPUs (Intel Xeon).", "r²SCAN single point (26 atoms, 250 k-points, spin-polarised): 5.0 min on 16 vCPUs (Intel Xeon).", "Together these used 2.6 vCPU-hours."]}}